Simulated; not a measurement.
{"material": "HfO2 with Er on 6.25% of the cation sites and compensating vacancies on 1.56% of the O sites, as a (001) film at -2% biaxial strain", "series": ["HfO2 with 2 X on cation sites and 1 anion vacancy, in a cell of 32 formula units, as a (001) film at -2% strain: the element X changes", "Fluorite oxides with 2 Er on cation sites and 1 anion vacancy, in a cell of 32 formula units, as a (001) film at -2% strain: the host changes", "HfO2 with 2 Er on cation sites and 1 anion vacancy, in a cell of 32 formula units, as a (001) film: the strain changes"], "method": "Plane-wave PAW DFT in our DFT code, with static nuclei, in a neutral periodic cell of 32 formula units, Hf30Er2O63. Structures were searched with the learned potential PET-MAD, which also proposed the steps, and relaxed on r²SCAN+rVV10's forces at the k-point (¼, ¼, ¼). Values in r²SCAN, PBEsol and LDA are each relaxed again in that functional, on its own lattice, and HSE06's are single points on the r²SCAN+rVV10 structures. Energies, gaps and charges are taken on four k-points that include Γ, after a search for lower electronic states, which also tries spin in the main method, and in the others if the gap is narrow. A gap is between the last filled and the first empty level there, a defect's included. The smooth cutoff is centred at 570 eV, or 510 eV in HSE06. The film is a bulk cell with no surfaces, whose plane is held at this strain from the same composition's stress-free polar phase (positive is tensile). It can stretch and shear out of that plane. The polar phase's long axis is a, its polar and spacer layers alternate along b, and its polar axis is c. Space groups are those of the pure oxides. The starting state was tested for a plateau by relaxing its atoms further, towards 0.001 eV/Å, and then its cell if they moved, and any fall of over 0.5 meV per formula unit was kept. The reversed states and any minimum on a route weren't tested so. The cations are in one fixed quasi-random arrangement. The 4f shell of Er is held in the core. Coordinations are Hoppe's effective ones, with their weighted bond lengths. The dopants' and vacancies' sites aren't searched again in the reversed state, so it can differ in energy. Uniform reversal is a climbing elastic band on which the rows of anions along c are held in step, as is the ions' net shift along a and b. The atoms are otherwise free. A barrier is its top over the starting state. That top wasn't tested for a second unstable direction, so a lower way may lie beside it. The polarisation is half the charge that a reversal moves along c, by Berry phases. Those phases, and the images' and the reversed state's energies, are at (¼, ¼, ¼). The steepest slope is the field along c at which the band's own path would run downhill throughout. Nothing is relaxed in a field, so it only estimates the intrinsic coercive field. Real films switch by nuclei and moving walls, at lower fields. The free path holds no atoms, and its barrier depends on the cell's size. It was searched with PET-MAD, on which its way between the saddles rests. The other methods have only the saddle that is highest in the main one.", "known_errors": ["The checks against measurements give mean differences, for r²SCAN+rVV10 unless another method is named. Our marks were set beforehand. A value's is in brackets, and changes between compositions or stresses have to be within 50% of their size, with 80% going the right way.", "The polarisation by the tetragonal route, against spontaneous ones inferred from Y-doped HfO2 films: 12% off on 3 values (mark 20%). This met our marks.", "That polarisation, against √3 times the remanent one of (111) HfO2 films with Ce, Y or Zr: 2.1 times as large on 5 values (mark 20%); the changes are 46% off; 2 of 2 go the right way. This missed our marks. A remanent value counts only the part of a film that is polar and switches.", "The steepest slope of a uniform reversal's energy against its polarisation, on the route where it's least, against the coercive fields along c of (111) HfO2 films with Ce, Y or Zr: 7.7 times as large on 5 values (mark 50%). This missed our marks. Films switch by nuclei and moving walls.", "Barriers have no measured values. Other dopants weren't checked, nor the effects of vacancies or strain.", "VASP's r²SCAN+rVV10 differs by 4% on 22 barriers (of 74 meV per formula unit on average).", "In undoped crystals, on 24 barriers (of 106 meV per formula unit on average), the differences from the RPA are 5% for r²SCAN+rVV10, 7% for r²SCAN, 5% for PBEsol, 9% for LDA and 12% for HSE06.", "The free path is searched twice, the second time harder, and the lower sound one is kept. ", "Our DFT code warns that the Berry phases' mesh is coarse, but 2×2×4 k-points changed 15 polarisations by 0.3% at most.", "Another quasi-random arrangement of the dopants changed 48 uniform barriers by 11% on average, and 37 meV per formula unit at most."], "doubts": ["Some of these results are doubtful; see the notes after them."], "starting_state": {"r²SCAN+rVV10": {"a_b_c_A": [5.139, 4.931, 5.14], "angles_deg": [89.7, 89.9, 90.0], "volume_per_cation_site_A3": 32.56, "by_element": {"Er": {"coordination": 6.3, "bond_A": 2.228, "bader_charge_e": 2.19}, "Hf": {"coordination": 6.7, "bond_A": 2.113, "bader_charge_e": 2.72}, "O": {"coordination": 3.4, "bond_A": 2.116, "bader_charge_e": -1.36}}, "mean_anion_shifts_from_fluorite_A": {"tetragonal_along_a": 0.33, "polar_along_c": 0.285, "antipolar_along_c": 0.285}, "mean_stress_in_the_plane_GPa": -10.1}, "gap_eV": {"r²SCAN+rVV10": 3.78, "HSE06": 4.9}}, "uniform_reversal": {"by the tetragonal structure": {"motion": "The threefold oxygens go back through their fluorite sites, and the same layers end polar.", "barrier_meV_per_formula_unit": {"r²SCAN+rVV10": 63.2, "r²SCAN": 63.3, "PBEsol": 57.6, "LDA": 54.7, "HSE06": 56.4}, "polarisation_uC_per_cm2": {"r²SCAN+rVV10": 54.8, "r²SCAN": 53.4, "PBEsol": 55.0, "LDA": 56.6}, "steepest_slope_as_a_field_there_and_back_MV_per_cm": {"r²SCAN+rVV10": [15.6, 11.7], "r²SCAN": [16.1, 11.6], "PBEsol": [14.3, 10.8], "LDA": [13.6, 10.8]}, "reversed_state's_energy_meV_per_formula_unit": {"r²SCAN+rVV10": 18.4, "r²SCAN": 18.1, "PBEsol": 16.6, "LDA": 16.7}, "r²SCAN+rVV10": {"tetragonal_minimum": "yes", "anions'_mean_travel_against_the_cations_A": 0.561, "effective_charge_of_an_anion_over_that_travel_e": -2.02, "images": {"charge_switched_uC_per_cm2": [0.0, 6.6, 13.5, 21.5, 31.1, 42.3, 54.1, 67.4, 79.7, 88.1, 96.0, 103.2, 109.7], "energy_meV_per_formula_unit": [0.0, 9.3, 30.7, 51.9, 60.7, 53.8, 47.2, 55.3, 63.0, 57.7, 42.7, 26.0, 18.4], "largest_force_left_eV_per_A": 0.04}}, "top": {"r²SCAN+rVV10": {"a_b_c_A": [5.139, 4.931, 5.134], "angles_deg": [91.0, 89.9, 90.0], "volume_per_cation_site_A3": 32.52, "by_element": {"Er": {"coordination": 7.0, "bond_A": 2.249, "bader_charge_e": 2.2}, "Hf": {"coordination": 6.6, "bond_A": 2.115, "bader_charge_e": 2.73}, "O": {"coordination": 3.4, "bond_A": 2.122, "bader_charge_e": -1.37}}, "mean_anion_shifts_from_fluorite_A": {"tetragonal_along_a": 0.257, "polar_along_c": -0.115, "antipolar_along_c": -0.094}, "mean_stress_in_the_plane_GPa": -10.1}, "gap_eV": {"r²SCAN+rVV10": 4.31, "HSE06": 5.45}}}, "with the layers changing roles": {"motion": "The spacer layers turn polar as the polar ones turn into spacers. Halfway is the Pbcn structure, or the tetragonal one where the antipolar shift vanishes.", "barrier_meV_per_formula_unit": {"r²SCAN+rVV10": 70.7, "r²SCAN": 70.8, "PBEsol": 64.2, "LDA": 60.1, "HSE06": 63.7}, "polarisation_uC_per_cm2": {"r²SCAN+rVV10": 55.5, "r²SCAN": 53.8, "PBEsol": 55.1, "LDA": 56.4}, "steepest_slope_as_a_field_there_and_back_MV_per_cm": {"r²SCAN+rVV10": [15.0, 12.1], "r²SCAN": [15.1, 11.9], "PBEsol": [13.9, 11.1], "LDA": [13.5, 10.8]}, "reversed_state's_energy_meV_per_formula_unit": {"r²SCAN+rVV10": 21.2, "r²SCAN": 21.0, "PBEsol": 21.4, "LDA": 22.4}, "antipolar_shift_near_halfway_A": {"r²SCAN+rVV10": 0.02, "r²SCAN": 0.01, "PBEsol": 0.01, "LDA": 0.01}, "r²SCAN+rVV10": {"anions'_mean_travel_against_the_cations_A": 0.567, "effective_charge_of_an_anion_over_that_travel_e": -2.02, "images": {"charge_switched_uC_per_cm2": [0.0, 8.3, 16.8, 25.3, 33.4, 44.4, 57.5, 67.9, 78.6, 85.1, 93.3, 102.2, 110.9], "energy_meV_per_formula_unit": [0.0, 12.7, 38.1, 56.9, 62.3, 57.4, 54.9, 63.9, 70.6, 67.2, 54.1, 32.7, 21.2], "largest_force_left_eV_per_A": 0.03}}, "top": {"r²SCAN+rVV10": {"a_b_c_A": [5.139, 4.931, 5.13], "angles_deg": [90.2, 90.8, 90.0], "volume_per_cation_site_A3": 32.5, "by_element": {"Er": {"coordination": 6.9, "bond_A": 2.244, "bader_charge_e": 2.2}, "Hf": {"coordination": 6.6, "bond_A": 2.115, "bader_charge_e": 2.73}, "O": {"coordination": 3.3, "bond_A": 2.121, "bader_charge_e": -1.37}}, "mean_anion_shifts_from_fluorite_A": {"tetragonal_along_a": 0.257, "polar_along_c": -0.107, "antipolar_along_c": 0.099}, "mean_stress_in_the_plane_GPa": -10.5}, "gap_eV": {"r²SCAN+rVV10": 4.21, "HSE06": 5.34}}}, "across the cation planes": {"motion": "The threefold oxygens go on through a plane of cations, by the Pbcm structure. That moves charge the opposite way to the other two routes.", "barrier_meV_per_formula_unit": {"r²SCAN+rVV10": 145.0, "r²SCAN": 156.1, "PBEsol": 143.0, "LDA": 141.0, "HSE06": 163.8}, "polarisation_uC_per_cm2": {"r²SCAN+rVV10": 66.6, "r²SCAN": 67.4, "PBEsol": 66.6, "LDA": 67.2}, "steepest_slope_as_a_field_there_and_back_MV_per_cm": {"r²SCAN+rVV10": [21.0, 21.4], "r²SCAN": [21.7, 21.8], "PBEsol": [21.5, 21.6], "LDA": [22.3, 22.9]}, "reversed_state's_energy_meV_per_formula_unit": {"r²SCAN+rVV10": 2.4, "r²SCAN": 2.5, "PBEsol": 2.3, "LDA": 2.1}, "r²SCAN+rVV10": {"anions'_mean_travel_against_the_cations_A": 0.695, "effective_charge_of_an_anion_over_that_travel_e": -1.98, "images": {"charge_switched_uC_per_cm2": [0.0, 6.7, 17.7, 33.2, 51.2, 66.6, 77.9, 96.0, 112.0, 125.0, 133.2], "energy_meV_per_formula_unit": [0.0, 8.4, 44.8, 107.0, 135.5, 134.5, 144.6, 123.0, 63.3, 13.5, 2.4], "largest_force_left_eV_per_A": 0.08}}, "top": {"r²SCAN+rVV10": {"a_b_c_A": [5.139, 4.931, 5.105], "angles_deg": [90.1, 90.2, 90.0], "volume_per_cation_site_A3": 32.34, "by_element": {"Er": {"coordination": 6.2, "bond_A": 2.24, "bader_charge_e": 2.19}, "Hf": {"coordination": 6.4, "bond_A": 2.111, "bader_charge_e": 2.71}, "O": {"coordination": 3.2, "bond_A": 2.109, "bader_charge_e": -1.36}}, "mean_anion_shifts_from_fluorite_A": {"tetragonal_along_a": 0.38, "polar_along_c": 0.684, "antipolar_along_c": 0.675}, "mean_stress_in_the_plane_GPa": -5.3}, "gap_eV": {"r²SCAN+rVV10": 3.45, "HSE06": 4.56}}}}, "easiest_uniform_route": {"r²SCAN+rVV10": "by the tetragonal structure", "r²SCAN": "by the tetragonal structure", "PBEsol": "by the tetragonal structure", "LDA": "by the tetragonal structure", "HSE06": "by the tetragonal structure"}, "lowest_free_path_found": {"search": "PET-MAD relaxed 14 paths, towards 3 reversed states. The one that was kept, by its r²SCAN+rVV10 top, began as the route across the cation planes, taken by single rows of oxygen. It has 9 high summits in PET-MAD, of which r²SCAN+rVV10 refined 1.", "barrier_meV_per_formula_unit": {"r²SCAN+rVV10": 30.0, "r²SCAN": 29.2, "PBEsol": 27.8, "LDA": 31.1, "HSE06": 31.1}, "PET-MAD": {"deepest_well_on_the_way_under_both_polar_states_meV_per_formula_unit": 38}, "r²SCAN+rVV10": {"barrier_eV_per_cell": 0.96, "barrier_over_the_lowest_uniform_one": 0.47, "rows_of_oxygen_at_the_top": {"under a fifth of the way": 0, "on their way": 3, "over four fifths of the way": 5}}, "top": {"r²SCAN+rVV10": {"a_b_c_A": [5.139, 4.931, 5.166], "angles_deg": [92.5, 90.2, 90.0], "volume_per_cation_site_A3": 32.69, "by_element": {"Er": {"coordination": 6.4, "bond_A": 2.227, "bader_charge_e": 2.19}, "Hf": {"coordination": 6.6, "bond_A": 2.109, "bader_charge_e": 2.72}, "O": {"coordination": 3.3, "bond_A": 2.111, "bader_charge_e": -1.36}}, "mean_anion_shifts_from_fluorite_A": {"tetragonal_along_a": 0.299, "polar_along_c": 0.867, "antipolar_along_c": 0.861}, "mean_stress_in_the_plane_GPa": -9.2}, "gap_eV": {"r²SCAN+rVV10": 3.96, "HSE06": 5.09}}}, "changes": {"from": "HfO2 with Er on 6.25% of the cation sites and compensating vacancies on 1.56% of the O sites, as a (001) film at 0% biaxial strain", "the barrier to uniform reversal by the tetragonal structure, in meV per formula unit": {"r²SCAN+rVV10": -7.4, "r²SCAN": -7.6, "PBEsol": -8.4, "LDA": -8.6, "HSE06": -10.3, "methods_agree_on_the_sign": "yes"}, "the barrier to uniform reversal with the layers changing roles, in meV per formula unit": {"r²SCAN+rVV10": 3.9, "HSE06": 2.3, "methods_agree_on_the_sign": "yes among these, but there is no value in r²SCAN, PBEsol and LDA", "note": "The other case's record lists a doubt on this."}, "the barrier to uniform reversal across the cation planes, in meV per formula unit": {"r²SCAN+rVV10": -22.1, "r²SCAN": -22.9, "PBEsol": -24.7, "LDA": -24.5, "HSE06": -30.8, "methods_agree_on_the_sign": "yes"}, "the barrier on the lowest free path found, in meV per formula unit": {"r²SCAN+rVV10": -4.1, "r²SCAN": -4.1, "PBEsol": -3.2, "LDA": -2.7, "HSE06": -3.8, "methods_agree_on_the_sign": "yes", "note": "The other case's record lists a doubt on this."}, "the polarisation that reverses by the tetragonal structure, in μC/cm²": {"r²SCAN+rVV10": 5.5, "r²SCAN": 5.8, "PBEsol": 5.3, "LDA": 4.6, "methods_agree_on_the_sign": "yes"}, "the polarisation that reverses across the cation planes, in μC/cm²": {"r²SCAN+rVV10": -0.7, "r²SCAN": -1.1, "PBEsol": -0.5, "LDA": 0.3, "methods_agree_on_the_sign": "too close to tell"}}, "r²SCAN+rVV10_structure_at_the_top_by_the_tetragonal_structure": {"cell_A": [[10.278, 0.0, 0.0], [0.0, 9.862, 0.0], [0.018, -0.186, 10.267]], "fractional_positions": {"Er": "0.9917 0.0048 0.0258; 0.2502 0.5077 0.2774", "Hf": "0.9908 0.0079 0.5296; 0.0168 0.2452 0.2767; 0.0058 0.2506 0.7775; 0.9946 0.5076 0.0268; 0.9922 0.5018 0.5214; 0.0120 0.7525 0.2736; 0.0053 0.7469 0.7780; 0.2556 0.0022 0.2745; 0.2532 0.9989 0.7723; 0.2385 0.2382 0.0118; 0.2396 0.2456 0.5300; 0.2524 0.5065 0.7770; 0.2446 0.7519 0.0223; 0.2381 0.7423 0.5271; 0.4943 0.0020 0.0230; 0.4890 0.0037 0.5273; 0.5135 0.2400 0.2848; 0.4998 0.2518 0.7791; 0.5132 0.5113 0.0133; 0.4931 0.5054 0.5232; 0.5105 0.7421 0.2756; 0.5034 0.7507 0.7703; 0.7642 0.0081 0.2833; 0.7540 0.0094 0.7778; 0.7342 0.2459 0.0332; 0.7379 0.2447 0.5326; 0.7622 0.5058 0.2754; 0.7600 0.5088 0.7745; 0.7423 0.7575 0.0246; 0.7423 0.7471 0.5258", "O": "0.1455 0.1234 0.1494; 0.1092 0.1114 0.3962; 0.1404 0.1126 0.6453; 0.1135 0.1240 0.8923; 0.1125 0.3697 0.1327; 0.1540 0.3598 0.3952; 0.0860 0.3599 0.6318; 0.1554 0.3662 0.8802; 0.1416 0.6240 0.1347; 0.1052 0.6215 0.3983; 0.1416 0.6104 0.6453; 0.1082 0.6178 0.8922; 0.1047 0.8682 0.1432; 0.1697 0.8610 0.3837; 0.0867 0.8604 0.6320; 0.1521 0.8648 0.8834; 0.3892 0.1595 0.1450; 0.3594 0.1349 0.4041; 0.3896 0.1300 0.6553; 0.3566 0.1207 0.8977; 0.4126 0.3881 0.3748; 0.3429 0.3816 0.6412; 0.3964 0.3717 0.9160; 0.3987 0.6155 0.1461; 0.3667 0.6440 0.4072; 0.3902 0.6291 0.6525; 0.3622 0.6264 0.8992; 0.3438 0.8968 0.1227; 0.4201 0.8987 0.3662; 0.3412 0.8848 0.6259; 0.4000 0.8808 0.8787; 0.6386 0.1088 0.1519; 0.6130 0.1094 0.4049; 0.6357 0.1188 0.6537; 0.6020 0.1306 0.9021; 0.5768 0.3621 0.1353; 0.6682 0.3547 0.3791; 0.5869 0.3632 0.6353; 0.6528 0.3785 0.8895; 0.6526 0.6145 0.1386; 0.6095 0.6070 0.3905; 0.6414 0.6152 0.6407; 0.6125 0.6296 0.8870; 0.5837 0.8541 0.1268; 0.6665 0.8536 0.3752; 0.5892 0.8636 0.6322; 0.6471 0.8812 0.8917; 0.8829 0.1461 0.1589; 0.8631 0.1411 0.4072; 0.8886 0.1398 0.6529; 0.8514 0.1446 0.8989; 0.8395 0.3969 0.1148; 0.9167 0.3989 0.3621; 0.8362 0.3972 0.6184; 0.9110 0.3997 0.8675; 0.8977 0.6348 0.1549; 0.8580 0.6366 0.4033; 0.8913 0.6386 0.6512; 0.8590 0.6361 0.9051; 0.8396 0.8877 0.1358; 0.9175 0.8972 0.3753; 0.8329 0.9008 0.6183; 0.8948 0.8867 0.8677"}}, "notes_on_the_results": {"doubts": ["In PET-MAD the free path passes through a structure 38 meV per formula unit below both polar states. The barrier that is given counts from the start, and the climb out of that structure is larger."]}, "run_times": ["tighter r²SCAN+rVV10 relaxations of the phases in our DFT code, 7 runs (95 atoms): 68 to 138 s each on 8 vCPUs (AMD EPYC 9755, Intel Xeon).", "one route's r²SCAN+rVV10 relaxations and elastic bands in our DFT code, with starts and steps from PET-MAD, 3 runs (95 atoms): 1,211 to 1,662 s each on 8 vCPUs (AMD EPYC 9755).", "a search for paths with PET-MAD, and its r²SCAN+rVV10 saddles in our DFT code, 2 runs (95 atoms): 1,365 to 1,861 s each on 16 vCPUs (AMD EPYC 9755, Intel Xeon 6975P-C).", "r²SCAN+rVV10 single points in our DFT code, with a search for lower electronic states and Bader charges (95 atoms): 2,472 s on 8 vCPUs (AMD EPYC 9755).", "the phases, bands and saddle relaxed again in r²SCAN, in our DFT code, with steps from PET-MAD (95 atoms): 4,486 s on 8 vCPUs (AMD EPYC 9755).", "tighter r²SCAN relaxations of the phases in our DFT code (95 atoms): 457 s on 8 vCPUs (AMD EPYC 9755).", "r²SCAN single points in our DFT code, with a search for lower electronic states (95 atoms): 1,253 s on 8 vCPUs (AMD EPYC 9755).", "the phases, bands and saddle relaxed again in PBEsol, in our DFT code, with steps from PET-MAD (95 atoms): 1,615 s on 8 vCPUs (AMD EPYC 9755).", "tighter PBEsol relaxations of the phases in our DFT code (95 atoms): 387 s on 8 vCPUs (AMD EPYC 9755).", "PBEsol single points in our DFT code, with a search for lower electronic states (95 atoms): 739 s on 8 vCPUs (AMD EPYC 9755).", "the phases, bands and saddle relaxed again in LDA, in our DFT code, with steps from PET-MAD (95 atoms): 2,208 s on 8 vCPUs (AMD EPYC 9755).", "tighter LDA relaxations of the phases in our DFT code (95 atoms): 250 s on 8 vCPUs (AMD EPYC 9755).", "LDA single points in our DFT code, with a search for lower electronic states (95 atoms): 767 s on 8 vCPUs (AMD EPYC 9755).", "HSE06 single points in our DFT code, with a search for lower electronic states (95 atoms): 89 s on one H100.", "r²SCAN+rVV10 single points in our DFT code, with a search for lower electronic states and Berry phases (95 atoms): 3,795 s on 8 vCPUs (AMD EPYC 9755).", "r²SCAN single points in our DFT code, with a search for lower electronic states and Berry phases (95 atoms): 3,681 s on 8 vCPUs (AMD EPYC 9755).", "PBEsol single points in our DFT code, with a search for lower electronic states and Berry phases (95 atoms): 1,785 s on 8 vCPUs (AMD EPYC 9755).", "LDA single points in our DFT code, with a search for lower electronic states and Berry phases (95 atoms): 1,898 s on 8 vCPUs (AMD EPYC 9755)."]}